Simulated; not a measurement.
{"formula": "Rb3SmDy2S6", "space_group": "C2/m", "property": "orbital make-up of the electronic states", "method": {"name": "r²SCAN+rVV10, with Löwdin's projections of the states", "program": "our DFT code", "known_error": "In our tests on 61 crystals, our DFT code and VASP agreed within 0.05 eV on a centre and 1 point on a share nine times in ten, but another choice of orbitals often changes a share by 10 to 60% of itself, and typically moves a centre by 0.1 eV, or by 0.3 for an early metal's d and 0.7 for a metal's p."}, "notes": ["Our DFT code projects the states on free atoms' orbitals, made orthogonal by Löwdin's method, and our own script averages over energy, so counts and shares are approximate.", "A shell's centre is the mean energy of the middle 80% of its filled states, over all its element's atoms, and its marks are the means around their 10% and 90% points. Its count includes its share of the bonds, so a formally empty shell has one too.", "Energies are from the valence-band top, and states are counted down to −17 eV. A shell may have gaps between its marks, so its centre is a mean and needn't be a level. Weight in a distant band can pull a mark far out, and the centre too.", "The shares of the highest filled and the lowest empty state are means over any states that are degenerate with them. Those within 0.3 eV can differ, since a flatter band nearby can outweigh that state.", "The rest of the states lies in shells that aren't named, such as most elements' outer s, or in no orbital, as between the atoms. Most metals' empty p shells aren't projected on, so their neighbours' counts and shares take in part of that weight.", "The d shells of Sm and Dy are wide enough to take in part of the neighbours' states, so their weight in the filled states can be too high.", "These states are calculated without spin–orbit coupling, which would split Rb 4p.", "The remaining notes are on the crystal's structure and ground state.", "Sm and Dy are calculated as trivalent, with their 4f electrons held in the core, so those moments and levels are left out. Their PAW files are pslibrary's, regenerated with an added f projector that was set by agreement with VASP.", "Sm's empty 4f level may really lie below the conduction band, and narrow the gap.", "The gap in r²SCAN+rVV10 is usually too narrow, unless a real 4f level lies inside it."], "structure": {"cell": {"a": 7.046, "b": 12.204, "c": 7.969, "beta": 107.15}, "sites": [["Rb", "2a", 0, 0, 0], ["Rb", "4g", 0, 0.3344, 0], ["Sm", "2d", 0, 0.5, 0.5], ["Dy", "4h", 0, 0.1668, 0.5], ["S", "4i", 0.2261, 0, 0.6947], ["S", "8j", 0.2345, 0.3306, 0.6951]], "relaxed_in": "r²SCAN+rVV10", "starting_structure": "a calculated one from the Alexandria database"}, "values": {"filled_shells": {"Rb 4p": {"electrons_per_atom": 6.0, "centre_eV": -10.1, "lower_mark_eV": -10.7, "upper_mark_eV": -9.8}, "Sm 5d": {"electrons_per_atom": 1.8, "centre_eV": null, "lower_mark_eV": null, "upper_mark_eV": -1.1}, "Dy 5d": {"electrons_per_atom": 1.8, "centre_eV": null, "lower_mark_eV": null, "upper_mark_eV": -1.1}, "S 3p": {"electrons_per_atom": 4.9, "centre_eV": -1.39, "lower_mark_eV": -2.5, "upper_mark_eV": -0.5}}, "shares_within_0.3_eV_of_the_valence_band_top_percent": {"S 3p": 95, "Dy 5d": 1, "Sm 5d": 1, "the rest": 3}, "shares_within_0.3_eV_of_the_conduction_band_bottom_percent": {"Dy 5d": 43, "Sm 5d": 28, "S 3p": 8, "the rest": 21}, "shares_of_the_highest_filled_state_percent": {"S 3p": 99, "the rest": 1}, "shares_of_the_lowest_empty_state_percent": {"Dy 5d": 44, "Sm 5d": 27, "S 3p": 7, "the rest": 22}}, "ground_state": {"method": "r²SCAN+rVV10", "program": "our DFT code", "energy_above_hull_meV_per_atom": 1, "magnetic_order_without_4f_moments": "none"}, "notes_on_the_results": {"notes": ["Part of Sm 5d lies far down, among the s bands, which pull its lower mark down to −11.1 eV, and can pull its centre too, which comes out at −2.72 eV, so neither is given as a value.", "Part of Dy 5d lies far down, among the s bands, which pull its lower mark down to −11.1 eV, and can pull its centre too, which comes out at −2.81 eV, so neither is given as a value.", "The highest energy at which Rb 4p holds most of the states is −9.59 eV, and the next band begins 6.50 eV above that."]}, "run_times": {"this_property": ["Our DFT code, r²SCAN+rVV10 single point with density of states (12 atoms, 100 k-points, 800-point k-mesh for the density of states): 54 s on 16 vCPUs (Intel Xeon)."]}}